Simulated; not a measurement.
{"property": "migration barrier, by several methods", "host": "Si2N2O", "host_structure": "orthorhombic", "defect": "interstitial B", "charge": 3, "unpaired_electrons": 0, "definition": "The highest point of the lowest path that was found on which the guest can travel without end in at least one direction, counted from the defect's lowest form (a form is a relaxed local minimum), at a fixed charge and spin. As for diffusion in equilibrium, the path needn't pass through that form, though a guest that starts there has to get out of it first. The guest may take a host atom's site while that atom stays beside it (within 3.3 Å for the lowest form, unless the path has a lower one, and about 4.7 Å on the way, or 0.3 Å more in the larger cell). It leaves out the energy to form the defect, and any trapping at others. That path is r²SCAN's, for travel along [0 0 1]. A rough first look in r²SCAN tried the charges +3, +1 and −1. This one was taken as the lowest of those over part of the gap. It needn't be the stable one at a given Fermi level.", "in_every_method": "The structures are r²SCAN's, in fixed supercells on the host's r²SCAN lattice, and the other methods' values are at those. A method shares the doubts of those that it builds on. There is no zero-point, thermal or spin–orbit term, and the two functionals have no added dispersion term. The values are for supercells with no spin polarisation, and a state with opposite moments on two parts of the defect can be lower. A charged cell has a uniform background, and no correction, which would nearly cancel in a barrier.", "check_against_measurements": "The only measured barriers of interstitials in oxides were of H, Li and He in TiO₂, SnO₂ and In₂O₃. The methods agreed far better with each other than with those. The search can miss a lower form or path, which no later method would mend, and a measured barrier can include trapping or be along a harder direction.", "methods": [{"method": "r²SCAN", "program": "dft", "how": "Plane-wave PAW DFT, on the host's r²SCAN lattice, with the supercell fixed and all atoms free. Forms were relaxed from many starts and joined by climbing-image elastic bands, in r²SCAN at 420 eV, in 80 sites with one mean-value k-point. The search then went on from its low forms and hops in 240 sites with the Γ point. In all it took 189 relaxations and 192 bands in r²SCAN. r²SCAN's barrier is from single points on the deciding structures, at 520 eV with one mean-value k-point. Those runs were made earlier, and aren't among the times below.", "known_error": "It missed 5 measured barriers in oxides by 0.42 eV on average (at worst 1.16 too low).", "barrier_eV": 1.48}, {"method": "HSE06", "program": "dft", "how": "r²SCAN's value, plus the change from r²SCAN to HSE06 in self-consistent single points, in 80 sites at 520 eV with one mean-value k-point.", "known_error": "It missed 5 measured barriers in oxides by 0.44 eV on average (at worst 1.17 too low).", "barrier_eV": 1.59}, {"method": "RPA+ on r²SCAN's orbitals", "program": "dft", "how": "r²SCAN's value, plus the change from r²SCAN to exact exchange with random-phase correlation and a local short-range correction, evaluated once on r²SCAN's orbitals. That is for the whole cell of 80 sites at 500 eV, without the cores' correlation, at the one k-point (½, ½, 0).", "known_error": "It missed 5 measured barriers in oxides by 0.47 eV on average (at worst 1.16 too low). Another k-point moved its change by up to 0.24 eV in a test with a small gap, and by 0.03 or less in four others.", "barrier_eV": 1.53, "each_run_with_its_scf": ["8.1 minutes on 32 vCPUs, with 16 GiB", "7.5 minutes on 32 vCPUs, with 16 GiB"]}, {"method": "RPA+ on HSE06's orbitals", "program": "dft", "how": "HSE06's value, plus the change from HSE06 to exact exchange with random-phase correlation and a local short-range correction, evaluated once on HSE06's orbitals. That is for the whole cell of 80 sites at 500 eV, without the cores' correlation, at the one k-point (½, ½, 0).", "known_error": "It missed 5 measured barriers in oxides by 0.47 eV on average (at worst 1.16 too low). Other k-points moved its change by up to 0.05 eV in five hops in Si and Ge.", "barrier_eV": 1.54, "each_run_with_its_scf": ["10.7 minutes on 32 vCPUs, with 24 GiB", "9.8 minutes on 32 vCPUs, with 24 GiB"]}, {"method": "CCSD(T) embedded in RPA+", "program": "dft", "how": "The value in RPA+ on HSE06's orbitals, plus the change when coupled cluster with singles, doubles and perturbative triples replaces it for 56 electrons on and around 1 B, 4 Si, 3 O and 4 N, in the same cell and at the same k-point. It keeps about 8 to 11 virtual natural orbitals for each occupied one, with an MP2 correction for more. The rest of the crystal stays in RPA+.", "known_error": "It missed 5 measured barriers in oxides by 0.46 eV on average (at worst 1.13 too low). A larger region or more virtual orbitals moved it by up to 0.03 eV in five simple closed-shell hops.", "barrier_eV": 1.56, "each_run_with_its_scf_and_rpa": ["28.5 minutes on 32 vCPUs, with 32 GiB", "28.8 minutes on 32 vCPUs, with 31 GiB"]}], "warnings_in_those_runs": {"correlation_precision": "With these settings, the correlated method runs partly below double precision."}, "structures": {"about": "r²SCAN's places in the smaller cell, in Å, of the atoms near the change, at the minimum and then at the saddle, where like atoms are paired by nearness. The saddle needn't lie beside the minimum, so the arrows needn't show a single hop, and an atom's periodic image may be nearer to the guest than the place that is shown. A star marks CCSD(T)'s region.", "unit_cell_ang": [[8.884, 0.0, 0.0], [0.0, 5.501, 0.0], [0.0, 0.0, 4.856]], "supercell_ang": [[8.884, -5.501, 0.0], [8.884, 5.501, 0.0], [0.0, -5.501, 9.712]], "atoms": ["B* 0.00 0.00 0.00 → -0.50 -0.33 1.17", "Si* -1.70 -1.48 0.93 → -2.74 -1.17 0.97", "O* 0.00 -1.42 0.49 → 0.09 -1.40 0.66", "O* 0.00 0.51 2.96 → -0.21 0.19 2.50", "O* 0.00 0.37 -1.43 → 0.05 0.61 -1.66", "N* -1.67 0.17 0.18 → -1.76 0.17 0.36", "N* -2.57 -2.66 0.12 → -2.82 -2.57 0.13", "N* -1.97 -1.28 2.57 → -2.46 -1.13 2.60", "N* 1.67 0.18 0.18 → 2.09 0.05 0.07", "Si* -1.72 0.22 -1.62 → -1.50 0.28 -1.54", "Si* 1.73 0.22 -1.62 → 1.65 0.22 -1.58", "Si* 1.71 -1.48 0.93 → 1.78 -1.45 0.82", "O -4.33 0.95 0.59 → -4.28 0.80 0.65", "Si -1.56 0.25 3.32 → -1.78 0.28 3.33", "Si -2.82 1.43 0.93 → -2.85 1.56 0.97", "Si -2.93 -2.52 3.33 → -3.07 -2.56 3.44", "Si -2.92 -2.54 -1.58 → -2.96 -2.47 -1.62", "Si 1.56 0.25 3.32 → 1.60 0.12 3.23", "Si -2.96 -4.21 0.89 → -2.92 -4.14 0.97", "N 1.97 -1.28 2.57 → 2.01 -1.35 2.51", "O -4.47 -2.15 3.03 → -4.61 -2.40 3.03", "N -2.56 -4.02 2.55 → -2.45 -3.92 2.60", "N -2.46 1.51 2.57 → -2.46 1.65 2.61", "N -2.00 -1.27 -2.30 → -1.95 -1.22 -2.23", "Si 2.82 1.43 0.92 → 2.86 1.34 0.86"]}, "run_times": ["r²SCAN single point, in the DFT code, 2 runs (81 atoms): 6 to 8 s each on 16 vCPUs (AMD EPYC).", "HSE06 single point, in the DFT code, 2 runs (81 atoms): 18 to 20 s each on 16 vCPUs (AMD EPYC).", "RPA+ single point on r²SCAN's orbitals, in the DFT code, 2 runs (81 atoms): 449 to 486 s each on 32 vCPUs (AMD EPYC).", "RPA+ single point on HSE06's orbitals, in the DFT code, 2 runs (81 atoms): 592 to 641 s each on 32 vCPUs (AMD EPYC).", "CCSD(T) within RPA+ single point on HSE06's orbitals, in the DFT code, 2 runs (81 atoms): 1,712 to 1,727 s each on 32 vCPUs (AMD EPYC)."]}